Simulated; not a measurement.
{"film": "amorphous Ga₂O₃", "defect": "one H in an oxygen vacancy", "method": "Plane-wave PAW DFT in VASP 6.6.1, with the potentials In_d, Ga_d_GW, Zn, O and H, at 450 eV, in a periodic amorphous cell of about 72 metal atoms, made self-consistent at the one k-point (¼, ¼, ¼). Each run begins with a rough one in PBEsol, which in a charged cell gives a BRMIX warning, as it starts from neutral atoms. Every run is a single point at a structure that r²SCAN relaxed in our DFT code, in a cell that a learned potential had quenched. A defect's structure is a minimum from a search about one site. It needn't be the lowest there, nor its charge the stable one. The cell has one defect for about 100 O, and a uniform background cancels any charge. Its O are matched to the perfect film's by the least movement, which also names any vacant site, and a distance from the defect is from the nearest of that site and its H. r²SCAN and LAK are meta-GGAs, and HSE06 is a screened hybrid. A shift is a core electron's binding energy, as XPS sees it, less its element's mean in the perfect cell. An initial-state shift has no hole, and is that of the depth of r²SCAN's 1s level, for the metals too. A shift with the hole comes from the cost in total energy of taking an electron from one atom's O 1s, In 3d, Ga 2p or Zn 2p shell and out of the cell, while the valence electrons relax, without spin, and the atoms and the other core electrons are held. That cost less the 1s level's depth is set against its mean over eight O, or two atoms of that metal, drawn at random from the perfect cell, and the difference is added to the initial-state shift. A defect's cell is aligned with the perfect one on the levels of the half of the atoms that lie furthest from the defect. The atoms described are any hydroxyl's O, the nearest metal to any H on metal and, where electrons are trapped, the nearby metal or pair of metals whose spheres gain most s electrons in r²SCAN. Beside an H, those must also match the metals that hold the electrons in our DFT code. If that leaves no O or no metal, the most changed one is added, which is that within 4 Å whose 1s level the defect moves most, up or down. In, Ga and Zn count as bonded to O within 2.65, 2.35 and 2.5 Å, and to H within 2.45, 2.2 and 2.25, and H to O within 1.3.", "film's_making": "The film is modelled by 8 cubic, periodic and stoichiometric cells of 180 atoms, with no surface and no hydrogen of their own. A learned potential cooled each from a melt, at 10 K/ps from 1,900 to 700 K, at no pressure. r²SCAN relaxed the cells to zero pressure, though a cube keeps a shear stress of about 1 GPa, and aged them: it put a vacancy (neutral, and +2) or a proton at each O, or a hydride beside each metal atom, relaxed, undid that and relaxed again, and kept any form that was over 0.04 eV lower with no O–O or metal–metal bond. A wider search can still find lower ones. A sputtered or ALD film isn't made so, and its structure may differ.", "known_errors": "An initial-state shift can have the wrong sign beside a defect: in our first 450 or so defects, r²SCAN's hole added 0.4 to 1.0 eV at a hydroxyl, and took 0.3 to 1.0 eV from a metal with trapped electrons, 0.2 ± 0.1 from a hydride's metal and 0.1 ± 0.2 from an O beside a vacancy. Beside a charged defect that was alone, with no free carriers, the shifts would be roughly 0.2 eV higher for each positive charge and lower for each negative one, which can be 100% of them, and that isn't added. The few drawn atoms leave the zero of the shifts with a hole unsure by about 0.04 eV, or 8% of a shift of 0.5 eV. In five defects' cells, a cutoff of 600 eV or four k-points moved r²SCAN's shifts by at most 0.01 eV, or 2% of their mean size. Between gases, such shifts were within about 5% of those of PySCF with all electrons, though each metal had only two or three gases. No larger cell was tried, and no second code has repeated a film.", "lab_check": "Against hydroxyls' measured O 1s shifts in eight crystalline hydroxides and oxyhydroxides, r²SCAN's were 14% (0.16 eV) off on average, mostly too small, which passes our bar of 25%. LAK's and HSE06's were 12% off. In amorphous InGaZnO₄, ZnGa₂O₄ and ZnAl₂O₄, seven separations of O 1s from a metal's line, less the same in that metal's own oxide, were 92% (0.23 eV) off in r²SCAN, which misses that bar, though the sources themselves scatter by 0.1 to 0.3 eV. The shifts of metal–metal bonds in GaSe and InSe had the right sign and were 33% too small, but are too few for a test. No shift at a vacancy or a hydride was checked.", "series": "XPS shifts: single H atoms in oxygen vacancies in amorphous Ga₂O₃", "cell": {"name": "cell 7, site 166", "atoms_with_no_defect": "Ga72 O108", "side_Å": 12.8, "film's_density_g/cm³": 5.26}, "charge": "−1", "hydrogen_is": "H on metal", "metals_about_the_vacant_site_in_the_perfect_film": "Ga3", "atoms_within_4_Å_of_the_defect_or_described_below,_by_their_numbers_in_this_cell,_xyz_in_Å": "the vacant site: 0.35 1.17 1.05; H 179: 0.00 0.00 0.00; Ga 7: 0.73 1.33 2.53; Ga 42: 1.33 0.58 -0.64; Ga 64: -1.19 1.79 1.08; Ga 53: 0.44 -1.86 0.63; O 102: 2.10 -1.03 0.17; O 97: -1.27 -1.55 1.27; O 151: -1.99 1.17 -0.54; O 136: 0.20 2.31 -1.07; O 143: -0.09 -2.35 -1.15; O 103: 2.58 0.91 2.44; O 88: 1.22 -0.06 -2.41; O 154: 0.07 -0.13 3.56; Ga 16: -0.29 -1.13 -2.67; O 165: -2.32 0.79 2.25; O 122: 2.74 1.91 -0.59; O 153: 1.06 2.78 3.71; O 167: -1.80 3.63 1.00; Ga 31: -1.26 2.10 -2.23; Ga 2: 1.64 3.43 -1.02; Ga 10: -3.39 0.01 -0.68; Ga 20: -1.63 -0.89 3.01; O 155: -1.24 0.50 -3.42; O 170: 1.46 4.70 0.31; O 169: 0.89 -3.17 1.90; O 138: -3.34 -1.87 -0.68", "about_this_form": ["Its H is bonded as at charge +1, and metals nearby trap the two further electrons. Except in Ga-rich films with no In, such forms nearly always lie over their site's form at +1 in HSE06, even with the Fermi level at the conduction edge."], "atoms": [{"line": "O 1s of atom 102", "is": "the most changed O within 4 Å", "neighbours_(and_how_many_O_each_metal_has)": "Ga at 1.85 Å (5 O), Ga at 1.92 Å (4 O), Ga at 1.96 Å (4 O)", "from_the_defect_Å": 2.35, "in_the_perfect_film": "Ga at 1.88 Å (4 O), Ga at 1.92 Å (5 O), Ga at 1.92 Å (5 O)", "moved_from_there_Å": 0.25, "initial-state_shift_in_r²SCAN_eV": -0.33, "of_which_the_change_from_the_perfect_film_eV": -0.4, "shift_with_the_hole_eV": {"r²SCAN": -0.5, "LAK": -0.5, "HSE06": -0.52}}, {"line": "Ga 2p of atom 42", "is": "the nearest metal to an H on metal", "neighbours": "O at 1.88, 1.94, 1.96 and 2.11 Å; H at 1.59 Å; nearest metal Ga at 2.88 Å", "from_the_defect_Å": 1.59, "in_the_perfect_film": "O at 1.89, 1.91, 1.91, 1.92 and 2.06 Å; nearest metal Ga at 2.77 Å", "moved_from_there_Å": 0.23, "initial-state_shift_in_r²SCAN_eV": -0.08, "of_which_the_change_from_the_perfect_film_eV": -0.2, "shift_with_the_hole_eV": {"r²SCAN": -0.31, "LAK": -0.29, "HSE06": -0.33}}, {"line": "Ga 2p of atom 7", "is": "a metal with a share of the trapped electrons", "neighbours": "O at 1.89, 1.90 and 1.90 Å; nearest metal Ga at 2.45 Å", "from_the_defect_Å": 1.54, "in_the_perfect_film": "O at 1.81, 1.82, 1.82 and 1.85 Å; nearest metal Ga at 2.98 Å", "moved_from_there_Å": 0.45, "s_electrons_gained_in_r²SCAN": 0.11, "initial-state_shift_in_r²SCAN_eV": -0.38, "of_which_the_change_from_the_perfect_film_eV": -0.07, "shift_with_the_hole_eV": {"r²SCAN": -0.76, "LAK": -0.81, "HSE06": -0.81}}, {"line": "Ga 2p of atom 64", "is": "a metal with a share of the trapped electrons", "neighbours": "O at 1.91, 1.91 and 1.94 Å; nearest metal Ga at 2.45 Å", "from_the_defect_Å": 1.66, "in_the_perfect_film": "O at 1.83, 1.84, 1.85 and 1.88 Å; nearest metal Ga at 3.11 Å", "moved_from_there_Å": 0.27, "s_electrons_gained_in_r²SCAN": 0.08, "initial-state_shift_in_r²SCAN_eV": -0.3, "of_which_the_change_from_the_perfect_film_eV": -0.15, "shift_with_the_hole_eV": {"r²SCAN": -0.69, "LAK": -0.73, "HSE06": -0.75}}], "other_atoms_within_4_Å": {"columns": "the atom (and its neighbours), its distance from the defect in Å, its initial-state shift in r²SCAN, and the change in that from the perfect film, in eV", "rows": ["Ga 53 (4 O and 1 H, was 4 O) 2.01 -0.14 -0.09", "O 97 (Ga3) 2.37 -0.84 -0.22", "O 151 (Ga3) 2.38 -0.28 -0.30", "O 136 (Ga3) 2.41 -0.34 0.00", "O 143 (Ga3) 2.62 0.21 0.02", "O 103 (Ga3) 2.64 -0.49 -0.04", "O 88 (Ga3) 2.70 -0.02 -0.14", "O 154 (Ga3) 2.84 -0.26 -0.28", "Ga 16 (5 O) 2.92 0.14 -0.03", "O 165 (Ga3) 2.96 -0.82 -0.38", "O 122 (Ga3) 2.99 0.39 0.03", "O 153 (Ga3) 3.19 -0.22 -0.39", "O 167 (Ga3) 3.27 0.10 -0.36", "Ga 31 (5 O) 3.32 -0.01 0.01", "Ga 2 (4 O) 3.32 0.07 -0.10", "Ga 10 (4 O) 3.46 0.06 -0.01", "Ga 20 (6 O) 3.46 -0.72 -0.17", "O 155 (Ga4) 3.67 0.55 0.16", "O 170 (Ga3) 3.78 0.35 -0.07", "O 169 (Ga3) 3.80 -0.43 -0.08", "O 138 (Ga3) 3.89 0.10 -0.02"]}, "initial-state_shifts_in_r²SCAN_of_the_cell's_107_O": {"mean_change_from_the_perfect_film_of_the_16_within_4_Å_eV": -0.16, "greatest_eV": {"here": 0.88, "at_the_same_sites_in_the_perfect_film": 0.9}, "number_over_+0.8_eV": {"here": 2, "at_the_same_sites_in_the_perfect_film": 2}}, "rough_addition_to_the_shifts_beside_the_defect_if_it_were_alone,_with_no_background_or_free_carriers,_as_a_point_charge_in_the_film's_calculated_static_permittivity_eV": -0.24, "mean_seconds_for_one_hole_on_16_vCPUs,_with_the_last_two_starting_from_r²SCAN's_orbitals": {"the start in PBEsol": 264, "r²SCAN": 355, "LAK": 352, "HSE06": 2456}, "run_times": ["r²SCAN ground state, with core levels and field gradients, in VASP, 2 runs (180 atoms): 772 to 1,113 s each on 16 vCPUs (AMD EPYC).", "single points with a core hole in r²SCAN, then LAK, then HSE06, in VASP, 4 runs (180 atoms): 2,810 to 4,506 s each on 16 vCPUs (AMD EPYC, Intel Xeon).", "LAK ground state, with core levels and field gradients, in VASP (180 atoms): 906 s on 16 vCPUs (AMD EPYC).", "HSE06 ground state, with core levels and field gradients, in VASP (180 atoms): 3,837 s on 16 vCPUs (AMD EPYC)."]}